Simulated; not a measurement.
{"material": "amorphous Ga₉₁Mg₉ oxide", "family": "amorphous oxide semiconductors", "design": {"base": "Ga", "second": "Mg", "second_percent": 9, "third": null, "third_percent": 0, "fourth": null, "fourth_percent": 0}, "nominal_atomic_percent": {"Ga": 37.07, "Mg": 3.67, "O": 59.27}, "method": "The learned potential PET-MAD-S 1.6 cooled 6 melts of about 102 atoms (starting temperature 2700 to 3100 K) at 60 to 69 K/ps, with its pressure corrected to DFT's, to 45% of their starting temperature, and then to 300 K in a few ps. r²SCAN+rVV10 then relaxed each glass's atoms and volume at 0 K. Springs kept the hot anions from pairing. So fast a quench leaves more disorder than a real glass has, and the composition may really crystallise or unmix. VASP then calculated the cells in r²SCAN+rVV10 at one k-point, without spin. A cell counts as relaxed if no force is over 0.15 eV/Å. A learned potential proposes how the ions follow a strain or a field, and directions in which it slides are pinned. That can leave one cell's modulus a fifth too high. The moduli are Voigt's averages, an upper bound. Neighbours are counted within 1.32 times the cation's usual distance to its three nearest anions, and their means are over the cations. The mean bond length averages each kind of bond's median. The formation energy is from the elements' crystals and molecules, whose runs had their own cutoff and k-meshes, with no correction. The electrons' responses are plain r²SCAN's. The spectrum is of independent electrons on a finer mesh, with the empty bands raised by HSE06's shift. Tauc's line is fitted where α is 30,000 to 200,000 per cm, and no gap is given where it ends well below the cells' lowest transitions. The index is at 633 nm, from ε∞ in a finite field, with that spectrum's dispersion.", "check_against_measurements": {"summary": "Against measurements on dense films and bulk glasses of oxides and oxynitrides, this method's mean error, and its root-mean-square error in a change, were: density 1% low and 5% (45 cases); Young's modulus 18% low and 21% (29 cases); index 1% high and 3% (34 cases); dielectric constant κ 3% low and 37% (76 cases); Tauc gap 13% low and 23% (31 cases, and 1 with no value). Over amorphous materials of all sorts, they were 1% high and 2% for 50 bond lengths, and 1% high and 13% for 53 coordination numbers. No formation energy or thermal conductivity was compared.", "properties": {"density": {"bar": "met", "least_change_taken_as_resolved": "12%"}, "Young's modulus": {"bar": "missed, with an error in a change of 21% (23% among films), against a bar of 11% and 64% for predicting no change", "least_change_taken_as_resolved": "26%"}, "refractive index": {"bar": "missed, with an error in a change of 4.1% among films, against a bar of 3.5% and 19% for predicting no change", "least_change_taken_as_resolved": "7%"}, "dielectric constant κ": {"bar": "missed, with an error in a change of 37% (45% among films), against a bar of 15% and 90% for predicting no change", "least_change_taken_as_resolved": "57%"}, "mean bond length": {"bar": "missed, with an error in a change of 2.7% among films, against a bar of 2% and 22% for predicting no change", "least_change_taken_as_resolved": "4%"}, "mean coordination number": {"bar": "missed, with an error in a change of 13% (15% among films), against a bar of 10% and 69% for predicting no change", "least_change_taken_as_resolved": "17%"}}}, "density_g_per_cm3": {"mean": 5.037, "standard_error": 0.037, "cells": 6}, "youngs_modulus_gpa": {"mean": 117.8, "standard_error": 5.033, "cells": 6}, "refractive_index": {"mean": 1.874, "standard_error": 0.004, "cells": 4}, "static_dielectric_constant": {"mean": 10.9, "standard_error": 0.282, "cells": 4}, "mean_coordination": {"mean": 4.613, "standard_error": 0.045, "cells": 6}, "mean_bond_length_angstrom": {"mean": 1.905, "standard_error": 0.003, "cells": 6}, "formation_energy_ev_per_atom": {"mean": -2.07, "standard_error": 0.005, "cells": 6}, "reuss_lower_bound_on_youngs_modulus_gpa": 108.2, "neighbours": {"Ga": {"O": {"number": 4.558, "median_distance_angstrom": 1.889}}, "Mg": {"O": {"number": 5.182, "median_distance_angstrom": 2.049}}, "O": {"Ga": {"number": 2.853, "median_distance_angstrom": 1.889}, "Mg": {"number": 0.316, "median_distance_angstrom": 2.049}}}, "notes_on_the_results": {"remarks": ["HSE06's highest filled and lowest empty levels at Γ, which may be a defect's, lie 3.56, 3.39, 3.61, 3.29 eV apart in the cells. It puts the six levels on each side of the gap 1.24 eV further apart, on average, than r²SCAN does.", "No Tauc gap is given, since the fitted line ends below the cells' lowest transitions.", "The cells' own indices are 1.865, 1.872, 1.885, 1.875, and those cells' mean density is 5.079 g/cm³."]}, "run_times": ["melt and quench on the learned potential PET-MAD-S 1.6 (with VASP's single points, to correct its pressure), 6 runs (98 to 103 atoms): 1,636 to 3,264 s each on 16 vCPUs (AMD EPYC, Intel Xeon).", "r²SCAN+rVV10 relaxation in VASP, 6 runs (98 to 103 atoms): 701 to 1,949 s each on 16 vCPUs (AMD EPYC, Intel Xeon).", "r²SCAN response to a field in VASP, 4 runs (98 to 103 atoms): 1,533 to 2,709 s each on 16 vCPUs (AMD EPYC, Intel Xeon).", "r²SCAN+rVV10 force constants in VASP, 4 runs (98 to 103 atoms): 1,010 to 1,537 s each on 16 vCPUs (AMD EPYC, Intel Xeon).", "r²SCAN+rVV10 elastic constants in VASP, 6 runs (98 to 103 atoms): 1,633 to 3,068 s each on 16 vCPUs (AMD EPYC, Intel Xeon).", "HSE06 levels in VASP, 4 runs (98 to 103 atoms): 323 to 637 s each on 16 vCPUs (AMD EPYC, Intel Xeon).", "r²SCAN optical spectrum in VASP, 4 runs (98 to 103 atoms): 1,470 to 1,870 s each on 16 vCPUs (AMD EPYC, Intel Xeon)."]}